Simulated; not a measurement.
{"formula": "Zn", "space_group": "P6_3/mmc", "property": "relaxed structure and ground state", "method": {"name": "vdW-DF-cx", "program": "VASP 6.6.1", "in_general": "The crystal is relaxed with density functional theory in VASP, a plane-wave PAW code, using vdW-DF-cx, a nonlocal van der Waals functional, with spin. DFT starts from a learned potential's guess (PET-MAD or PET-OMat) where that lies near the starting structure, and from the starting structure too where the guess goes far. A few collinear magnetic orders are tried wherever a moment survives, and the relaxation keeps the starting symmetry unless such an order lowers it. All this is at 0 K, for perfectly ordered crystals, without zero-point energy, spin–orbit coupling or a Hubbard U. VASP gives the energies, forces and stresses, and our own optimiser moves the atoms and the cell, with the stress corrected for the finite cutoff."}, "structure": {"cell": {"a": 2.603, "c": 4.92}, "sites": [["Zn", "2c", "1/3", "2/3", 0.25]], "relaxed_in": "vdW-DF-cx", "starting_structure": "a measured one from the Crystallography Open Database", "before_relaxation": {"space_group": "P6_3/mmc", "cell": {"a": 2.665, "c": 4.947}, "sites": [["Zn", "2c", "1/3", "2/3", 0.25]]}}, "values": {"volume_Å3_per_atom": 14.43, "density_g_per_cm3": 7.52, "formation_energy_eV_per_atom": -0.005, "band_gap_eV": 0.0, "magnetic_order": "none"}, "measured": ["Measured at an unlisted temperature: a = 2.665 Å and c = 4.947 Å (Wyckoff, Crystal Structures, volume 1, 1963; COD 9008522). The relaxed volume is 5.1% smaller."], "notes_on_the_results": {"notes": ["Relaxed Zn: space group P6_3/mmc, 2 atoms in the primitive cell, 14.43 Å³ per atom, 7.52 g/cm³", "Neighbours: Zn has 12 Zn (6 at 2.60 and 6 at 2.88 Å) [anticuboctahedron].", "DFT ends in this structure both from the starting structure and from a learned potential's guess.", "Formation energy: −0.005 eV per atom, from hcp Zn (space group P6_3/mmc).", "Magnetism: no moments. No lower state came from starting with parallel spins.", "Band gap (vdW-DF-cx): none, so it is a metal. The density of states at the Fermi level, averaged over about 0.1 eV, is 0.21 per eV per atom."]}, "run_times": {"this_calculation": ["VASP, vdW-DF-cx single point, 6 runs (2 atoms, light settings): from 9 s (1,800 k-points) to 22 s (1,800 k-points, spin-polarised) on 16 vCPUs (Intel Xeon), summing to 88 s.", "The learned potential PET-OMat, finite-difference Hessian to precondition DFT's relaxation, 8 runs (2 atoms): 8 to 10 s each on 4 vCPUs (AMD EPYC), summing to 67 s.", "VASP, vdW-DF-cx relaxation, 8 runs (2 atoms): from 31 s (726 k-points, 5 steps) to 1.9 min (4,400 k-points, 8 steps) on 16 vCPUs, summing to 10 min.", "VASP, vdW-DF-cx single point with band energies (2 atoms, 1,800 k-points, bands at 282 k-points): 31 s on 16 vCPUs (Intel Xeon).", "Together these used 3.4 vCPU-hours."]}}